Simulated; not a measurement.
{"formula": "Ba2Sr2Bi2Se", "space_group": "I4/mmm", "property": "Bader charges", "method": {"name": "r²SCAN+rVV10, with Bader's analysis of the density", "program": "our DFT code", "known_error": "In our tests on over 100 crystals, our DFT code's and VASP's mean charges of an element differed by 0.01 e in the median, and by about 0.3 e at most, in perchlorates, where our DFT code's match a calculation with all the electrons."}, "notes": ["A Bader charge is not an oxidation state: in a salt it's usually smaller, and in an alloy it also counts how the atoms share the space.", "Our own script averages the atoms' charges, and gives any maximum of the density on a bond between two like atoms of a non-metal or metalloid to those atoms.", "The values leave out spin–orbit coupling.", "The remaining notes are on the crystal's structure and ground state.", "The ground state's two gaps alone don't show whether spin–orbit coupling has inverted the bands.", "Without spin–orbit coupling, the gap in r²SCAN+rVV10 of a compound of Pb, Bi or Po can be far wider than the real one, as it is in PbTe and Bi₂Te₃.", "With spin–orbit coupling a gap in r²SCAN+rVV10 is usually too narrow, unless the bands are inverted, so it needn't be nearer the real one than the gap without."], "structure": {"cell": {"a": 5.645, "c": 18.354}, "sites": [["Ba", "4e", 0, 0, 0.178], ["Sr", "4c", 0, 0.5, 0], ["Bi", "4e", 0, 0, 0.3706], ["Se", "2a", 0, 0, 0]], "relaxed_in": "r²SCAN+rVV10", "starting_structure": "a calculated one from the Alexandria database"}, "values": {"mean_charges_e": {"Ba": 1.34, "Sr": 1.39, "Bi": -1.97, "Se": -1.51}, "mean_basin_volumes_Å3": {"Ba": 35.5, "Sr": 21.0, "Bi": 72.4, "Se": 34.7}}, "ground_state": {"method": "r²SCAN+rVV10", "program": "our DFT code", "energy_above_hull_meV_per_atom": 89, "magnetic_order": "none"}, "run_times": {"this_property": ["Our DFT code, r²SCAN+rVV10 single point with Bader charges (7 atoms, 147 k-points): 22 s on 4 vCPUs (AMD EPYC)."]}}